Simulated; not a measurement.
{"material": "amorphous SiO₂/largely crystalline HfO₂ with an oxide layer of 75% Sc and 25% Ag", "family": "dipole layers between amorphous silica and largely crystalline hafnia", "design": {"dopant": "Sc", "codopant": "Ag", "share": 25}, "added_cations_1e14_per_cm2": {"Ag": 1.81, "Sc": 5.44}, "method": "Learned potentials made this structure. NEP89 quenched the two films, and PET-MAD relaxed them, and then, with every mass set to 25 u, melted the middle of the stack at 5000 K, held it at 3200 K for 4.5 ps, cooled it to 1400 K in 9 ps and then to 100 K, and relaxed it. r²SCAN at 500 eV (PAW, Γ point, dipole correction) then relaxed it for up to 12 steps, towards 0.12 eV/Å. Atoms tagged 0 stayed where the potentials put them, and those tagged 2 moved as one body. The undoped stacks' and crystalline oxides' values were calculated beforehand in the DFT code, with the same PAW files. A threshold shift is the vacuum step of a blank, which is the same stack with a layer of HfO₂, less this stack's.", "check_against_measurements": "This method missed its check: for six elements, differences between mean shifts were 0.32 V off, where 0.25 was allowed and predicting no change gives 0.44. That supports a large change's direction, and not its size. The other quantities are unchecked. No measured shift was compared for Ag. Measured with Sc alone, in other stacks: −0.05 V for a whole film of its oxide, with fixed charge taken out (Adachi et al., ECS Transactions 11(4), 157, 2007).", "limits": "There is no silicon channel, gate metal or fixed charge, and the layer was put at the interface by hand. The potentials have no explicit long-range electrostatics. PET-MAD's energies favour large dipoles more than r²SCAN's do, so it probably exaggerates differences between layers. The slab's free faces can set its gap. The melt's height is fixed by an assumed volume for each oxide, which the added thickness mostly repeats.", "note": "This is one small glass. Its step scatters from glass to glass by 0.6 to 1.2 V, depending on the layer, so only the mean of many is a prediction. A state's shares are as the DFT code divides it among the atoms, and another division would give other shares.", "zero_of_the_shifts": "The blank only adds HfO₂ to HfO₂, which should shift nothing, yet its vacuum step lies 0.26 ± 0.05 V from that of the stack with no layer, for an unknown cause. So the zero of these shifts is unsure by about that much, and those from the blank were mostly more negative than the measured ones.", "threshold_shift_of_all_cells_V": {"mean": -0.388, "standard_error": 0.074, "cells": 125, "mean_from_the_stack_with_no_layer": -0.122}, "r2SCAN": {"vacuum_step_hafnia_less_silica_eV": -0.395, "slab_gap_eV": 3.124, "highest_filled_state_shares": {"O": 0.49, "Si": 0.0, "Hf": 0.02, "Sc": 0.02, "Ag": 0.46}, "lowest_empty_state_shares": {"O": 0.45, "Si": 0.06, "Hf": 0.0, "Sc": 0.02, "Ag": 0.47}, "threshold_shift_V": -1.382, "largest_force_left_eV_per_angstrom": 0.204, "dopants": {"Ag": {"effective_coordination_number": 4.36, "oxygen_bond_angstrom": 2.566, "share_of_its_oxygens_on_Si": 0.64, "share_of_its_oxygens_on_Hf": 0.36}, "Sc": {"effective_coordination_number": 4.69, "oxygen_bond_angstrom": 2.062, "share_of_its_oxygens_on_Si": 0.5, "share_of_its_oxygens_on_Hf": 0.58}}, "Si_O_Si_bridges": 40, "oxygens_on_one_Si": 16, "O_O_bonds": 0}, "structure_from_the_learned_potentials": {"cell_angstrom": [10.5, 10.5, 29.0], "elements": "O O Si O Si Si Si O O O O Si O O O O O O O Si O Si O Si O Si Si O O Si O Si O O O O O Si O O Si O Si Si O O Si O O O O Si Si O O O Si O Si O O O O O O O O Si O Si Si O O O O O Hf O O Hf Hf Hf O O Hf O O O O O Hf O O Hf Hf Hf Hf O O O O O Hf O Hf O O O Hf O O O O O O O Hf Hf Hf Hf Hf O Hf Hf O O O O O O Hf O O Hf O O O Hf O O Hf O O O Sc O O Sc O Sc O Sc Ag O Ag O Sc O O O O Sc", "tags": "101011100100100101101010100100100100001110111010000001001110011101100010112121111111211222211212121111211221211222221111112121111111211112211111111111111111111111", "positions_angstrom": [[3.224, 1.459, 10.147], [4.858, 1.587, 7.705], [5.097, 6.984, 9.557], [4.294, 5.002, 6.783], [0.909, 4.628, 11.024], [2.106, 1.731, 11.377], [3.577, 5.284, 11.68], [9.667, 4.363, 6.187], [8.791, 8.791, 8.331], [1.463, 3.222, 11.601], [9.619, 6.216, 7.851], [8.195, 3.984, 6.808], [4.592, 6.248, 10.903], [8.882, 0.385, 5.236], [7.023, 5.058, 6.452], [10.456, 4.407, 9.756], [2.601, 3.229, 5.971], [2.604, 1.235, 12.812], [9.067, 2.575, 10.825], [2.325, 1.642, 6.072], [1.561, 3.828, 14.634], [7.65, 1.052, 6.082], [3.934, 0.796, 15.269], [9.894, 7.629, 8.587], [6.409, 7.312, 12.648], [5.708, 5.776, 7.04], [1.197, 8.036, 6.311], [1.289, 8.114, 12.132], [0.794, 8.129, 7.909], [0.125, 5.529, 6.757], [5.849, 8.27, 10.182], [8.999, 10.402, 8.336], [2.305, 1.253, 7.675], [4.284, 3.864, 11.942], [0.942, 1.291, 5.329], [7.701, 0.554, 7.634], [5.988, 5.991, 8.627], [3.509, 1.893, 8.582], [6.63, 9.827, 12.243], [9.112, 7.754, 12.508], [5.153, 3.317, 13.25], [0.524, 9.231, 5.459], [5.758, 8.525, 11.81], [0.436, 9.485, 15.838], [0.658, 4.3, 19.704], [8.339, 3.732, 8.405], [2.833, 4.801, 14.611], [3.242, 3.494, 8.591], [4.696, 9.592, 7.148], [5.389, 7.23, 6.378], [7.774, 2.646, 6.029], [4.857, 0.524, 6.447], [4.173, 8.086, 7.056], [8.04, 4.999, 10.796], [3.883, 7.493, 8.549], [3.593, 0.827, 5.463], [8.878, 3.954, 9.936], [9.463, 9.314, 15.11], [10.468, 7.28, 11.745], [1.544, 5.079, 7.417], [6.196, 0.616, 5.548], [0.79, 0.897, 10.855], [5.49, 1.782, 13.242], [10.209, 7.465, 10.147], [0.556, 6.672, 5.69], [9.063, 0.209, 9.886], [0.132, 5.659, 12.049], [10.387, 0.167, 5.816], [2.803, 8.039, 6.195], [2.924, 4.26, 7.186], [9.663, 1.096, 11.081], [10.269, 0.291, 7.426], [5.226, 2.708, 20.501], [8.648, 0.895, 20.995], [6.287, 4.49, 21.94], [8.015, 7.822, 17.211], [2.012, 6.236, 22.917], [5.6, 4.826, 18.675], [5.804, 10.268, 17.471], [7.549, 4.26, 15.269], [8.331, 9.464, 13.374], [4.22, 0.904, 17.279], [0.871, 0.58, 15.493], [8.619, 8.02, 20.965], [9.697, 0.987, 22.695], [8.04, 2.726, 19.399], [0.547, 8.158, 19.825], [6.286, 0.989, 21.948], [8.483, 2.737, 23.042], [3.342, 7.988, 22.879], [7.175, 6.242, 21.322], [8.7, 0.802, 17.038], [3.088, 5.828, 13.231], [2.013, 9.733, 22.921], [4.306, 8.003, 21.138], [7.176, 2.738, 21.323], [1.79, 2.712, 19.025], [8.481, 6.231, 23.037], [7.861, 6.29, 19.349], [1.476, 8.343, 15.24], [0.678, 0.828, 19.353], [3.071, 5.727, 15.93], [9.699, 4.488, 22.682], [4.233, 8.944, 12.281], [4.362, 4.137, 17.284], [3.338, 0.985, 22.868], [0.261, 2.729, 21.979], [5.83, 5.087, 16.098], [7.176, 9.739, 21.325], [8.687, 4.559, 20.953], [2.772, 6.303, 21.062], [8.481, 9.733, 23.048], [0.26, 6.235, 21.982], [0.26, 9.733, 21.99], [6.285, 7.989, 21.949], [0.972, 4.482, 23.755], [4.273, 4.501, 20.875], [4.261, 0.999, 21.025], [7.485, 9.714, 16.767], [9.27, 4.449, 18.914], [6.646, 6.162, 17.636], [5.219, 7.5, 17.365], [9.698, 7.988, 22.691], [9.246, 7.915, 18.94], [3.34, 4.489, 22.867], [5.204, 6.316, 20.583], [3.306, 0.989, 19.165], [2.746, 9.602, 20.966], [2.902, 9.72, 17.292], [10.257, 6.222, 18.251], [3.476, 7.857, 16.653], [5.248, 9.724, 20.472], [0.972, 0.988, 23.764], [9.185, 1.101, 19.002], [0.195, 9.238, 17.464], [6.444, 4.288, 13.427], [10.269, 2.778, 17.932], [2.011, 2.734, 22.915], [0.971, 7.982, 23.762], [8.152, 9.766, 19.1], [1.798, 9.56, 19.011], [3.138, 4.385, 19.033], [8.512, 5.687, 14.385], [2.712, 2.695, 21.01], [7.707, 5.855, 12.568], [2.302, 5.392, 10.7], [6.909, 9.88, 14.818], [1.463, 6.244, 19.464], [2.67, 2.606, 17.126], [2.808, 8.081, 13.526], [4.04, 3.642, 14.499], [9.953, 2.015, 16.07], [10.085, 6.541, 15.787], [4.121, 8.587, 14.865], [2.056, 9.226, 10.198], [2.688, 7.578, 18.575], [2.409, 1.873, 14.723], [8.23, 4.75, 17.137], [9.274, 0.441, 12.5], [5.368, 2.516, 17.123], [8.655, 2.702, 14.921], [5.121, 10.414, 13.877]]}, "structure_after_r2SCAN": {"cell_angstrom": [10.5, 10.5, 29.0], "elements": "O O Si O Si Si Si O O O O Si O O O O O O O Si O Si O Si O Si Si O O Si O Si O O O O O Si O O Si O Si Si O O Si O O O O Si Si O O O Si O Si O O O O O O O O Si O Si Si O O O O O Hf O O Hf Hf Hf O O Hf O O O O O Hf O O Hf Hf Hf Hf O O O O O Hf O Hf O O O Hf O O O O O O O Hf Hf Hf Hf Hf O Hf Hf O O O O O O Hf O O Hf O O O Hf O O Hf O O O Sc O O Sc O Sc O Sc Ag O Ag O Sc O O O O Sc", "tags": "101011100100100101101010100100100100001110111010000001001110011101100010112121111111211222211212121111211221211222221111112121111111211112211111111111111111111111", "positions_angstrom": [[3.339, 1.433, 10.128], [4.858, 1.587, 7.705], [5.162, 7.06, 9.515], [4.294, 5.002, 6.783], [1.061, 4.61, 10.926], [2.204, 1.729, 11.323], [3.687, 5.342, 11.545], [9.667, 4.363, 6.187], [8.791, 8.791, 8.331], [1.636, 3.246, 11.587], [9.619, 6.216, 7.851], [8.195, 3.984, 6.808], [4.587, 6.494, 10.903], [8.882, 0.385, 5.236], [7.023, 5.058, 6.452], [10.574, 4.351, 9.689], [2.601, 3.229, 5.971], [2.726, 1.188, 12.72], [9.118, 2.614, 10.777], [2.325, 1.642, 6.072], [1.819, 3.835, 14.682], [7.65, 1.052, 6.082], [4.51, 0.868, 15.048], [9.894, 7.629, 8.587], [6.59, 7.317, 12.439], [5.708, 5.776, 7.04], [1.197, 8.036, 6.311], [1.584, 8.068, 11.922], [0.794, 8.129, 7.909], [0.125, 5.529, 6.757], [6.042, 8.322, 9.988], [8.999, 10.402, 8.336], [2.305, 1.253, 7.675], [4.541, 3.989, 11.674], [0.942, 1.291, 5.329], [7.701, 0.554, 7.634], [5.988, 5.991, 8.627], [3.509, 1.893, 8.582], [7.047, 9.797, 12.071], [9.433, 7.767, 12.559], [5.389, 3.351, 12.944], [0.524, 9.231, 5.459], [6.058, 8.585, 11.616], [0.955, 9.717, 15.587], [1.401, 4.456, 19.389], [8.339, 3.732, 8.405], [3.084, 4.832, 14.489], [3.242, 3.494, 8.591], [4.696, 9.592, 7.148], [5.389, 7.23, 6.378], [7.774, 2.646, 6.029], [4.857, 0.524, 6.447], [4.173, 8.086, 7.056], [8.202, 5.085, 10.725], [3.883, 7.493, 8.549], [3.593, 0.827, 5.463], [8.972, 3.986, 9.893], [9.948, 9.526, 14.948], [10.703, 7.273, 11.676], [1.544, 5.079, 7.417], [6.196, 0.616, 5.548], [0.893, 0.996, 10.681], [5.649, 1.807, 12.823], [10.236, 7.463, 10.132], [0.556, 6.672, 5.69], [9.115, 0.231, 9.876], [0.344, 5.653, 11.966], [10.387, 0.167, 5.816], [2.803, 8.039, 6.195], [2.924, 4.26, 7.186], [9.786, 1.169, 10.991], [10.269, 0.291, 7.426], [6.077, 2.91, 20.136], [9.512, 1.078, 20.631], [7.142, 4.677, 21.58], [8.791, 7.987, 16.892], [2.867, 6.423, 22.557], [6.252, 5.06, 18.312], [6.67, 10.808, 17.361], [7.738, 4.074, 15.178], [8.72, 9.538, 13.281], [5.024, 1.215, 16.959], [1.39, 0.804, 15.33], [9.463, 8.182, 20.61], [10.552, 1.175, 22.335], [8.824, 2.884, 19.044], [1.358, 8.29, 19.507], [7.14, 1.177, 21.588], [9.338, 2.924, 22.682], [4.197, 8.175, 22.519], [8.03, 6.429, 20.962], [9.449, 1.004, 16.712], [3.195, 5.822, 13.094], [2.867, 9.921, 22.561], [5.175, 8.193, 20.798], [8.031, 2.926, 20.963], [2.564, 2.897, 18.734], [9.336, 6.419, 22.678], [8.63, 6.45, 18.989], [1.961, 8.652, 14.873], [1.512, 0.995, 18.999], [3.549, 5.769, 15.737], [10.554, 4.675, 22.322], [4.568, 9.155, 12.053], [4.968, 4.448, 16.925], [4.193, 1.173, 22.508], [1.116, 2.917, 21.619], [6.28, 5.565, 15.803], [8.03, 9.927, 20.966], [9.515, 4.738, 20.594], [3.625, 6.489, 20.704], [9.336, 9.921, 22.688], [1.115, 6.422, 21.622], [1.114, 9.921, 21.63], [7.14, 8.177, 21.589], [1.827, 4.67, 23.395], [5.118, 4.704, 20.506], [5.128, 1.199, 20.673], [8.193, 9.928, 16.573], [10.006, 4.618, 18.554], [7.366, 6.408, 17.305], [6.116, 7.988, 17.153], [10.552, 8.175, 22.331], [10.058, 8.074, 18.588], [4.195, 4.677, 22.507], [6.063, 6.515, 20.233], [4.17, 1.274, 18.828], [3.585, 9.783, 20.587], [3.808, 9.903, 17.077], [11.007, 6.361, 17.891], [4.343, 8.072, 16.437], [6.094, 9.915, 20.137], [1.827, 1.175, 23.404], [10.006, 1.282, 18.621], [0.889, 9.406, 17.212], [6.692, 4.234, 13.282], [11.03, 2.969, 17.597], [2.866, 2.922, 22.555], [1.826, 8.169, 23.402], [8.936, 9.929, 18.774], [2.581, 9.703, 18.718], [3.849, 4.604, 18.72], [8.697, 5.598, 14.283], [3.554, 2.896, 20.663], [7.886, 5.858, 12.536], [2.442, 5.354, 10.522], [7.342, 9.99, 14.686], [2.238, 6.354, 19.163], [3.469, 2.807, 16.835], [3.167, 8.201, 13.304], [4.268, 3.679, 14.19], [10.582, 2.425, 15.664], [10.363, 6.549, 15.448], [4.641, 8.623, 14.535], [2.32, 9.255, 10.085], [3.429, 7.687, 18.212], [2.953, 1.919, 14.572], [8.76, 4.79, 16.849], [9.567, 0.568, 12.456], [6.144, 2.931, 16.338], [9.031, 2.724, 14.658], [5.57, 10.446, 13.617]]}, "run_times": ["melt and quench of 2 cells with the learned potential PET-MAD, 64 runs (162 atoms): 1,986 to 4,595 s each on 4 vCPUs (AMD EPYC, Intel Xeon).", "r²SCAN relaxation, 125 runs (162 atoms): 136 to 668 s each on 16 vCPUs (AMD EPYC, Intel Xeon).", "HSE06 single point, 4 runs (162 atoms): 524 to 683 s each on 16 vCPUs (AMD EPYC)."]}